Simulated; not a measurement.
{"material": "amorphous SiO₂/largely crystalline HfO₂ with an oxide layer of Li, at 3.6×10¹⁴ cations/cm²", "family": "thinner and thicker dipole layers between amorphous silica and largely crystalline hafnia", "design": {"dopant": "Li", "codopant": null, "share": 50, "cations": 4}, "added_cations_1e14_per_cm2": {"Li": 3.63}, "method": "Learned potentials made this structure. NEP89 quenched the two films, and PET-MAD relaxed them, and then, with every mass set to 25 u, melted the middle of the stack at 5000 K, held it at 3200 K for 4.5 ps, cooled it to 1400 K in 9 ps and then to 100 K, and relaxed it. r²SCAN at 500 eV (PAW, Γ point, dipole correction) then relaxed it for up to 12 steps, towards 0.12 eV/Å. Atoms tagged 0 stayed where the potentials put them, and those tagged 2 moved as one body. The undoped stacks' and crystalline oxides' values were calculated beforehand in the DFT code, with the same PAW files. A threshold shift is the vacuum step of a blank, which is the same stack with a layer of HfO₂, less this stack's. The blank's layer has as many cations as this one. What HSE06 adds to the blank is taken from a blank with eight. No cell was tested for whether bonds still join the silica to the hafnia.", "check_against_measurements": "At this dose the method failed its check. With La, Al and Y, mean shifts from the blank were 0.165 V off, where predicting no shift gives 0.166, though the three came out in the measured order. From the stack with no layer, which wasn't the check's zero, they were 0.05 V off. The measured values were interpolated or scaled from other doses, and the other elements and quantities are unchecked at this one. No measured shift was compared for Li.", "limits": "There is no silicon channel, gate metal or fixed charge, and the layer was put at the interface by hand. The potentials have no explicit long-range electrostatics. PET-MAD's energies favour large dipoles more than r²SCAN's do, so it probably exaggerates differences between layers. The slab's free faces can set its gap. The melt's height is fixed by an assumed volume for each oxide, which the added thickness mostly repeats.", "note": "This is one small glass. Its step scatters from glass to glass by 0.6 to 1.2 V, depending on the layer, so only the mean of many is a prediction. A state's shares are as the DFT code divides it among the atoms, and another division would give other shares.", "zero_of_the_shifts": "The blank only adds HfO₂ to HfO₂, which should shift nothing, yet its vacuum step lies 0.21 ± 0.05 V from that of the stack with no layer, for an unknown cause. So the zero of these shifts is unsure by about that much, and those from the blank were mostly more negative than the measured ones.", "threshold_shift_of_all_cells_V": {"mean": -0.721, "standard_error": 0.085, "cells": 127, "mean_from_the_stack_with_no_layer": -0.509}, "r2SCAN": {"vacuum_step_hafnia_less_silica_eV": -1.903, "slab_gap_eV": 3.615, "highest_filled_state_shares": {"O": 0.93, "Si": 0.06, "Hf": 0.0, "Li": 0.02}, "lowest_empty_state_shares": {"O": 0.4, "Si": 0.0, "Hf": 0.6, "Li": 0.0}, "threshold_shift_V": -0.343, "largest_force_left_eV_per_angstrom": 0.136, "dopants": {"Li": {"effective_coordination_number": 2.94, "oxygen_bond_angstrom": 1.954, "share_of_its_oxygens_on_Si": 0.92, "share_of_its_oxygens_on_Hf": 0.33}}, "Si_O_Si_bridges": 45, "oxygens_on_one_Si": 7, "O_O_bonds": 0}, "structure_from_the_learned_potentials": {"cell_angstrom": [10.5, 10.5, 27.0], "elements": "O O O O Si Si O Si Si Si Si O O Si O O O O Si O O O Si O O O Si Si O Si Si Si Si O O O O Si O O O Si O Si O O O O Si O O O O O O Si Si O Si O O O O O Si O O O O Si O O Hf O O O O O O O O O O O O O O Hf O Hf O Hf O O Hf O O O O O Hf Hf O Hf O O O O O Hf O Hf Hf Hf O Hf O Hf O Hf O O O O O O Hf Hf Hf O Hf O O O Hf Hf Hf O O O O Hf Hf O O Li O Li Li Li", "tags": "111001101011111101001001001001000101011101111011100000110100111010100101112111121122211222112212121121212222222112221212121211122212112121121112111111", "positions_angstrom": [[1.671, 3.204, 10.679], [1.014, 5.946, 13.698], [1.574, 5.688, 11.111], [1.158, 9.436, 7.273], [10.282, 9.322, 8.079], [7.696, 6.662, 12.126], [6.083, 0.806, 12.27], [3.871, 9.848, 6.587], [1.03, 1.679, 10.743], [7.702, 5.45, 6.539], [3.511, 0.368, 9.4], [4.546, 7.117, 10.854], [0.739, 7.964, 11.895], [8.88, 9.066, 13.651], [3.186, 7.013, 12.923], [10.036, 1.642, 10.348], [6.388, 6.367, 6.34], [9.195, 9.652, 12.116], [8.786, 3.986, 8.932], [4.925, 8.612, 6.417], [10.242, 4.561, 9.402], [4.45, 1.598, 8.909], [5.206, 7.167, 7.1], [1.241, 1.153, 12.334], [5.641, 7.363, 8.665], [8.546, 9.056, 5.499], [4.686, 7.472, 12.417], [4.771, 2.083, 7.396], [7.656, 3.997, 5.804], [1.283, 4.602, 9.941], [1.164, 9.407, 5.661], [3.706, 4.853, 7.996], [9.131, 0.048, 5.902], [4.824, 4.951, 9.2], [3.899, 6.18, 7.06], [7.872, 3.544, 10.161], [9.299, 10.493, 7.532], [7.506, 3.986, 11.649], [7.597, 9.679, 14.37], [4.799, 9.026, 12.864], [9.624, 7.906, 7.619], [9.889, 8.511, 11.115], [6.139, 6.867, 12.909], [6.544, 2.203, 12.918], [4.206, 10.264, 10.721], [0.422, 7.996, 5.253], [2.02, 0.796, 9.789], [6.799, 5.84, 10.76], [5.514, 6.275, 9.863], [3.931, 3.467, 7.164], [6.352, 2.299, 7.263], [4.395, 0.877, 6.352], [0.125, 0.099, 5.196], [2.744, 9.601, 5.403], [5.65, 9.44, 18.005], [2.222, 1.341, 13.589], [9.46, 7.758, 5.983], [8.681, 7.419, 10.967], [7.792, 2.586, 6.61], [8.871, 6.288, 5.763], [8.267, 5.141, 12.509], [8.069, 2.535, 12.456], [8.58, 7.454, 13.421], [8.246, 1.367, 5.62], [4.685, 10.485, 12.233], [8.867, 2.793, 7.821], [3.699, 0.887, 13.147], [2.251, 5.004, 8.694], [7.91, 5.144, 8.144], [1.635, 6.671, 12.405], [3.472, 9.816, 8.175], [10.336, 9.186, 9.705], [1.867, 2.746, 16.179], [2.812, 7.801, 16.098], [1.395, 9.51, 21.801], [5.725, 7.756, 16.088], [10.296, 9.336, 14.425], [8.229, 4.29, 16.211], [5.571, 6.066, 18.024], [6.637, 6.012, 21.804], [3.123, 9.636, 18.01], [3.088, 4.395, 16.167], [1.709, 7.759, 19.985], [9.452, 9.515, 21.752], [9.449, 6.019, 21.759], [0.562, 4.316, 16.039], [0.302, 2.266, 17.392], [5.49, 0.762, 21.373], [4.239, 4.269, 19.791], [8.081, 6.015, 20.282], [8.22, 0.887, 16.255], [4.338, 7.875, 17.61], [4.239, 0.762, 19.786], [6.965, 4.264, 19.989], [6.943, 6.082, 16.583], [6.964, 0.763, 19.988], [3.056, 6.062, 18.105], [4.195, 6.022, 21.75], [8.324, 5.992, 18.148], [0.343, 5.941, 17.982], [5.493, 4.263, 21.376], [4.527, 0.649, 17.752], [6.963, 7.764, 19.991], [4.48, 4.334, 17.65], [1.712, 0.762, 19.984], [9.492, 0.763, 19.798], [9.451, 2.513, 21.753], [6.638, 9.514, 21.804], [1.71, 4.266, 19.979], [2.827, 9.511, 20.268], [4.196, 9.514, 21.741], [9.507, 0.751, 17.729], [1.287, 9.181, 15.712], [0.247, 0.761, 21.379], [9.491, 4.266, 19.799], [5.489, 7.763, 21.377], [2.152, 2.868, 14.124], [0.247, 4.262, 21.38], [8.226, 7.688, 16.252], [0.245, 7.76, 21.383], [0.283, 9.624, 17.339], [1.394, 6.008, 21.803], [8.342, 9.479, 18.109], [1.394, 2.515, 21.796], [5.74, 4.49, 16.02], [3.066, 2.344, 17.833], [6.952, 2.536, 16.343], [2.83, 6.013, 20.271], [8.079, 9.514, 20.28], [4.197, 2.514, 21.74], [9.663, 4.204, 17.618], [6.638, 2.513, 21.8], [5.957, 3.593, 12.174], [5.655, 0.617, 16.126], [8.082, 2.513, 20.279], [9.63, 7.69, 17.663], [2.828, 2.515, 20.266], [5.603, 2.58, 17.834], [8.359, 2.553, 18.177], [9.492, 7.76, 19.798], [0.305, 7.374, 15.977], [1.745, 6.003, 16.491], [6.992, 9.496, 16.302], [4.239, 7.762, 19.788], [1.925, 0.633, 15.1], [9.908, 6.523, 14.384], [6.255, 2.483, 14.451], [5.252, 4.152, 14.18], [0.992, 4.138, 13.383], [8.863, 1.036, 11.505]]}, "structure_after_r2SCAN": {"cell_angstrom": [10.5, 10.5, 27.0], "elements": "O O O O Si Si O Si Si Si Si O O Si O O O O Si O O O Si O O O Si Si O Si Si Si Si O O O O Si O O O Si O Si O O O O Si O O O O O O Si Si O Si O O O O O Si O O O O Si O O Hf O O O O O O O O O O O O O O Hf O Hf O Hf O O Hf O O O O O Hf Hf O Hf O O O O O Hf O Hf Hf Hf O Hf O Hf O Hf O O O O O O Hf Hf Hf O Hf O O O Hf Hf Hf O O O O Hf Hf O O Li O Li Li Li", "tags": "111001101011111101001001001001000101011101111011100000110100111010100101112111121122211222112212121121212222222112221212121211122212112121121112111111", "positions_angstrom": [[1.533, 3.269, 10.754], [0.83, 5.992, 13.684], [1.444, 5.71, 11.159], [1.158, 9.436, 7.273], [10.282, 9.322, 8.079], [7.572, 6.799, 12.11], [5.762, 0.948, 12.009], [3.871, 9.848, 6.587], [0.89, 1.718, 10.588], [7.702, 5.45, 6.539], [3.368, 0.449, 9.315], [4.452, 7.144, 10.82], [0.58, 8.043, 11.92], [8.549, 9.244, 13.575], [3.05, 7.045, 12.872], [9.887, 1.778, 10.233], [6.388, 6.367, 6.34], [8.99, 9.759, 12.026], [8.786, 3.986, 8.932], [4.925, 8.612, 6.417], [10.23, 4.625, 9.348], [4.45, 1.598, 8.909], [5.206, 7.167, 7.1], [1.118, 0.973, 12.07], [5.641, 7.363, 8.665], [8.546, 9.056, 5.499], [4.538, 7.557, 12.378], [4.771, 2.083, 7.396], [7.656, 3.997, 5.804], [1.24, 4.654, 9.919], [1.164, 9.407, 5.661], [3.706, 4.853, 7.996], [9.131, 0.048, 5.902], [4.798, 4.954, 9.213], [3.899, 6.18, 7.06], [7.865, 3.639, 10.173], [9.299, 10.493, 7.532], [7.315, 4.178, 11.57], [7.1, 9.722, 14.064], [4.604, 9.115, 12.784], [9.624, 7.906, 7.619], [9.744, 8.606, 11.104], [6.006, 6.979, 12.872], [6.214, 2.342, 12.677], [3.782, 10.313, 10.725], [0.422, 7.996, 5.253], [1.872, 1.025, 9.471], [6.72, 5.859, 10.776], [5.439, 6.299, 9.857], [3.931, 3.467, 7.164], [6.352, 2.299, 7.263], [4.395, 0.877, 6.352], [0.125, 0.099, 5.196], [2.744, 9.601, 5.403], [4.742, 9.572, 17.632], [1.907, 1.326, 13.43], [9.46, 7.758, 5.983], [8.541, 7.502, 10.912], [7.792, 2.586, 6.61], [8.871, 6.288, 5.763], [8.125, 5.262, 12.533], [7.779, 2.67, 12.425], [8.449, 7.595, 13.357], [8.246, 1.367, 5.62], [4.403, 10.579, 12.172], [8.867, 2.793, 7.821], [3.448, 0.941, 13.153], [2.251, 5.004, 8.694], [7.91, 5.144, 8.144], [1.48, 6.774, 12.422], [3.472, 9.816, 8.175], [10.302, 9.226, 9.709], [1.069, 2.878, 15.803], [2.168, 7.876, 15.715], [0.493, 9.62, 21.406], [4.983, 7.872, 15.712], [9.768, 9.821, 14.467], [7.444, 4.412, 15.819], [4.75, 6.182, 17.632], [5.736, 6.122, 21.409], [2.18, 9.772, 17.504], [2.297, 4.48, 15.8], [0.808, 7.87, 19.59], [8.551, 9.625, 21.357], [8.547, 6.129, 21.364], [-0.254, 4.432, 15.61], [-0.537, 2.373, 16.982], [4.588, 0.872, 20.978], [3.338, 4.379, 19.396], [7.18, 6.125, 19.887], [7.436, 1.006, 15.881], [3.585, 7.933, 17.222], [3.338, 0.872, 19.392], [6.064, 4.374, 19.594], [6.17, 6.179, 16.203], [6.063, 0.873, 19.593], [2.213, 6.16, 17.715], [3.294, 6.132, 21.355], [7.475, 6.079, 17.784], [-0.502, 6.025, 17.539], [4.592, 4.374, 20.981], [3.669, 0.776, 17.334], [6.062, 7.874, 19.596], [3.646, 4.443, 17.285], [0.811, 0.872, 19.589], [8.59, 0.874, 19.403], [8.55, 2.623, 21.358], [5.737, 9.624, 21.409], [0.808, 4.376, 19.584], [1.926, 9.621, 19.873], [3.295, 9.625, 21.346], [8.703, 0.843, 17.352], [0.757, 9.391, 15.78], [-0.655, 0.872, 20.984], [8.589, 4.376, 19.404], [4.588, 7.873, 20.982], [1.643, 2.882, 13.794], [-0.654, 4.372, 20.985], [7.469, 7.77, 15.906], [-0.657, 7.871, 20.988], [-0.534, 9.702, 17.28], [0.492, 6.118, 21.408], [7.439, 9.612, 17.708], [0.493, 2.626, 21.401], [4.948, 4.561, 15.686], [2.188, 2.499, 17.507], [6.159, 2.625, 16.063], [1.928, 6.123, 19.876], [7.178, 9.624, 19.886], [3.295, 2.624, 21.346], [8.856, 4.315, 17.217], [5.737, 2.623, 21.405], [5.725, 3.759, 11.922], [4.903, 0.741, 15.782], [7.18, 2.623, 19.884], [8.856, 7.798, 17.296], [1.927, 2.625, 19.871], [4.73, 2.662, 17.501], [7.504, 2.664, 17.796], [8.59, 7.87, 19.403], [-0.333, 7.653, 15.719], [0.971, 6.12, 16.013], [6.239, 9.605, 15.915], [3.337, 7.872, 19.394], [1.528, 0.739, 14.964], [9.351, 5.947, 13.924], [5.658, 2.587, 14.134], [4.689, 4.185, 13.833], [1.142, 4.21, 12.641], [8.691, 1.202, 11.418]]}, "run_times": ["melt and quench of 2 cells with the learned potential PET-MAD, 64 runs (150 atoms): 2,123 to 4,184 s each on 4 vCPUs (AMD EPYC, Intel Xeon).", "r²SCAN relaxation, 127 runs (150 atoms): 63 to 584 s each on 16 vCPUs (AMD EPYC, Intel Xeon).", "HSE06 single point, 4 runs (150 atoms): 293 to 664 s each on 16 vCPUs (AMD EPYC)."]}